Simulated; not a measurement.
{"formula": "C14H18Cl2N6O6Pd", "space_group": "P-1", "property": "effective masses", "method": {"name": "r²SCAN+rVV10 without spin–orbit coupling or phonons, as the bare bands' conductivity masses, averaged over each edge's carriers at 300 K", "program": "The DFT code and BoltzTraP2 26.3.1"}, "notes": ["A carrier's mass is the harmonic mean over directions.", "The distance to the next band is the least at one k-point, among the states within 0.1 eV of the edge.", "A density-of-states mass gives the effective density of states at 300 K, and can lie under the conductivity mass where a band isn't parabolic.", "Values are capped at 50 mₑ. A heavier mass is only rough, and the interpolation's noise can make it far too light.", "Coordinates of k are in the reciprocal axes of the conventional cell.", "The remaining notes are on the crystal's structure and ground state.", "In a crystal of molecules, the gap in r²SCAN+rVV10 was typically 35 to 45% narrower than by G₀W₀ in our tests."], "values": {"electron_mass_mₑ": 10, "electron_masses_by_direction_mₑ": {"at 9° from b": 5.9, "at 12° from the normal to the bc plane": 12, "at 17° from c": 32}, "electron_density_of_states_mass_mₑ": 8.0, "effective_density_of_conduction_states_at_300_K_per_cm3": 5.7e+20, "conduction_bottom_at": "zone-boundary point k = (0, 0.5, 0.5)", "distance_to_the_next_conduction_band_eV": 0.03, "hole_mass_mₑ": 23, "hole_masses_by_direction_mₑ": {"at 10° from b": 11, "at 14° from the normal to the bc plane": 29, "normal to the ab plane": "over 50"}, "hole_density_of_states_mass_mₑ": 12, "effective_density_of_valence_states_at_300_K_per_cm3": 1.1e+21, "valence_top_at": "zone-boundary point k = (0.5, 0.5, 0)", "distance_to_the_next_valence_band_eV": 0.08}, "structure": {"cell": {"a": 7.319, "b": 8.07, "c": 8.921, "alpha": 75.43, "beta": 76.16, "gamma": 70.9}, "sites": [["Pd", "1a", 0, 0, 0], ["C", "2i", 0.0673, 0.4239, 0.311], ["C", "2i", 0.0835, 0.1407, 0.6515], ["C", "2i", 0.2069, 0.7741, 0.4253], ["C", "2i", 0.2281, 0.8374, 0.2664], ["C", "2i", 0.2952, 0.1203, 0.6395], ["C", "2i", 0.3613, 0.526, 0.8499], ["C", "2i", 0.4145, 0.9499, 0.7138], ["O", "2i", 0.0784, 0.2375, 0.3737], ["O", "2i", 0.3642, 0.2418, 0.5634], ["O", "2i", 0.4555, 0.6654, 0.818], ["N", "2i", 0.0122, 0.7867, 0.4727], ["N", "2i", 0.0486, 0.8912, 0.2212], ["N", "2i", 0.3362, 0.8208, 0.7528], ["H", "2i", 0.0842, 0.4937, 0.6669], ["H", "2i", 0.118, 0.4284, 0.1856], ["H", "2i", 0.1643, 0.4628, 0.3625], ["H", "2i", 0.2067, 0.5766, 0.8987], ["H", "2i", 0.3089, 0.7292, 0.5061], ["H", "2i", 0.3585, 0.8501, 0.183], ["H", "2i", 0.3776, 0.4779, 0.7421], ["H", "2i", 0.4371, 0.4194, 0.9347], ["H", "2i", 0.4369, 0.0647, 0.2725], ["Cl", "2i", 0.188, 0.1881, 0.981]], "relaxed_in": "r²SCAN+rVV10", "starting_structure": "a measured one from the Crystallography Open Database"}, "ground_state": {"method": "r²SCAN+rVV10", "program": "dft", "energy_above_hull_meV_per_atom": 443, "magnetic_order": "none"}, "notes_on_the_results": {"notes": ["Holes, whose edge lies at the zone-boundary point k = (0.5, 0.5, 0): 10.8 mₑ at 10° from b, 28.7 at 14° from the normal to the bc plane and 980 normal to the ab plane, with a harmonic mean of 23.3. Their density-of-states mass, with all bands and valleys, is 12.1 mₑ. At the edge's own wavevector, the next band lies 0.14 eV lower. Among the states within 0.1 eV of the edge, that vertical distance falls to about 0.08 eV.", "The remaining notes are on the crystal's structure and ground state.", "Its volume ends 7% smaller than in the measured structure from which it began. The calculation leaves out thermal and zero-point expansion."], "on_the_method": {"known_error": "We have no test on crystals of molecules or on bands as narrow as its electrons' and holes', whose masses depend strongly on the functional, and whose real carriers often hop as small polarons."}}, "run_times": {"this_property": ["r²SCAN+rVV10 single point with band energies, 4 runs (47 atoms, 24 k-points): from 17 s (bands at 62 k-points) to 59 s (bands at 320 k-points) on 16 vCPUs (AMD EPYC), summing to 2.6 min.", "BoltzTraP2, band interpolation and Boltzmann transport (47 atoms, 5 bands, 315 irreducible k-points): 2 s on 4 vCPUs (AMD EPYC).", "Together these used 41 vCPU-minutes."]}}